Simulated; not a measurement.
{"formula": "La2MgPd4Al3", "space_group": "P-4m2", "property": "surface energy and work function", "of": {"face": "(0 0 1)", "terminations": ["half a plane of Pd, with La at 1.24 Å beneath it as cut", "half a plane of Pd, with MgAl at 1.43 Å beneath it as cut"]}, "method": {"name": "r²SCAN on a slab", "program": "dft", "known_error": "In our r²SCAN tests, work functions were 0.2 eV too low on average and up to 0.7 (37 faces of 16 crystals), and five elements' mean surface energies within 21% of measurement; compounds' are untested."}, "notes": ["The surface stress is rough: in our test on one face of a metal, it went from 0.8 to 1.9 N/m with the mesh and the thickness.", "The cut leaves half of one plane on each side, and a face that ends in a whole plane can have very different values.", "The cut breaks 10.3 La–Al (3.47 Å), 10.3 La–Mg (3.47 Å), 10.3 La–Pd (3.36 Å), 7.7 Pd–Al (2.54 to 2.63 Å) and 5.1 Mg–Pd (2.63 Å) bonds per nm², for the two new faces together.", "The slab's two sides differ, so its energy and stress are their means, and any pair of numbers is in the order of the terminations.", "The slab is bare and stoichiometric. A learned potential (PET-OMat) chose its cut and starting positions, from which r²SCAN relaxed it, with its middle held. A reconstruction may have been missed, and no other thickness was tried."], "structure": {"cell": {"a": 4.411, "c": 10.371}, "sites": [["La", "2g", 0, 0.5, 0.258], ["Mg", "1a", 0, 0, 0], ["Pd", "1c", 0.5, 0.5, 0.5], ["Pd", "1d", 0, 0, 0.5], ["Pd", "2g", 0, 0.5, 0.8616], ["Al", "1b", 0.5, 0.5, 0], ["Al", "2g", 0, 0.5, 0.6169]], "relaxed_in": "r²SCAN", "starting_structure": "a calculated one from the Alexandria database", "slab": {"atoms": 20, "thickness_A": 10.4, "surface_cell": {"a": 4.41, "b": 8.82, "gamma": 90.0}}}, "values": {"mean_surface_energy_J_per_m2": 1.21, "work_function_eV": [3.15, 3.69], "mean_tensile_surface_stress_averaged_over_directions_N_per_m": 0.3, "outer_atoms_move_out_from_slab_middle_A": [{"Pd": -0.25}, {"Pd": -0.52}]}, "ground_state": {"method": "r²SCAN", "program": "dft", "energy_above_hull_meV_per_atom": 22, "magnetic_order": "none"}, "notes_on_the_results": {"notes": ["Another cut of this face gives 1.3 J/m², as the mean of its two sides."]}, "run_times": {"this_property": ["The learned potential PET-OMat, first guess at the structure, which DFT may not use (10 atoms): 7 s on 4 vCPUs (AMD EPYC).", "The learned potential PET-OMat, screening and relaxations of candidate slabs, 3 runs (at most 112 atoms): from 33 s (1 face) to 4.7 min (13 faces) on 16 vCPUs (AMD EPYC), summing to 6.0 min.", "r²SCAN relaxation in a fixed cell, 4 runs (cell with vacuum): from 19 s (10 atoms, 81 k-points, 5 steps) to 64 s (30 atoms, 36 k-points, 7 steps) on 16 vCPUs (AMD EPYC), summing to 2.7 min.", "r²SCAN single point, 7 runs: from 11 s (10 atoms, 1,183 k-points) to 56 s (40 atoms, 45 k-points, cell with vacuum) on 16 vCPUs, summing to 4.4 min.", "r²SCAN single point (10 atoms, 169 k-points, cell with vacuum): 70 s on 4 vCPUs (Intel Xeon).", "Together these used 3.6 vCPU-hours.", "These runs were for 4 cuts of its faces together."]}}